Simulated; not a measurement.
{"formula": "In2Cr3F8", "space_group": "P-1", "property": "surface energy and band edges", "of": {"face": "(0 0 1)", "termination": "In, with F at 0.90 Å beneath it as cut"}, "method": {"name": "r²SCAN+U+rVV10 (U = 1 eV on Cr) on a slab", "program": "dft", "known_error": "Magnets with a gap are untested, and on ten faces of other crystals ionisation energies were on average 0.8 eV too low in r²SCAN and 0.4 eV off in HSE06, and up to 1.7 and 1.1 too low. No slab in those tests had a U."}, "notes": ["The slab was started in the crystal's magnetic order, and no other was tried at the face.", "Layers, chains or molecules can stay where the learned potential left them, with forces under the limit, so the outer atoms' moves are unsure.", "The moments are sizes, for each element's outermost atoms, however deep those lie. Each is within a sphere whose radius is about 0.4 of its atom's shortest bond, so a change in that bond at the face changes the value by that alone.", "The cut breaks no bond between nearest neighbours.", "In the slab's middle, the orbitals that have a U started from the crystal's own filling. Near its faces they went on from a thinner slab's, which had started from that too. The free atoms were slightly shaken. The outer ions' other fillings weren't searched, and one may lie lower.", "The slab is bare and stoichiometric. A learned potential (PET-OMat) chose its cut and starting positions, from which r²SCAN+U+rVV10 relaxed it, with its middle held. A reconstruction may have been missed.", "The remaining notes are on the crystal's structure and ground state.", "In our tests on five chlorides and bromides, the gap in r²SCAN with a U was up to 1.5 eV too narrow. We have tested no fluoride, whose gap may be several eV too narrow.", "r²SCAN+U+rVV10 can choose the wrong magnetic order, or give one to a crystal that really has none."], "caution": "The crystal's structure or ground state is in some doubt; see the notes after the results.", "structure": {"cell": {"a": 5.44, "b": 5.856, "c": 7.681, "alpha": 66.29, "beta": 84.86, "gamma": 77.6}, "sites": [["In", "2i", 0.0996, 0.678, 0.5995], ["Cr", "1a", 0, 0, 0], ["Cr", "2i", 0.4672, 0.2513, 0.0614], ["F", "2i", 0.203, 0.8902, 0.8048], ["F", "2i", 0.1727, 0.3642, 0.9003], ["F", "2i", 0.3339, 0.8628, 0.1306], ["F", "2i", 0.2896, 0.3027, 0.2722]], "relaxed_in": "r²SCAN+U+rVV10 (U = 1 eV on Cr)", "starting_structure": "a calculated one from the Alexandria database", "slab": {"atoms": 78, "thickness_A": 21.1, "surface_cell": {"a": 5.86, "b": 10.88, "gamma": 102.4}}}, "values": {"surface_energy_J_per_m2": 0.13, "cleavage_energy_meV_per_A2": 15.9, "ionisation_energy_eV": 4.61, "electron_affinity_eV": 2.94, "gap_at_face_eV": 1.67, "tensile_surface_stress_averaged_over_directions_N_per_m": 0.0, "outer_atoms_move_out_from_slab_middle_A": {"In": -0.01}, "moment_within_spheres_of_topmost_atoms_μB": {"Cr": 2.86}, "their_moment_within_spheres_in_the_crystal_μB": {"Cr": 2.86}}, "ground_state": {"method": "r²SCAN+U+rVV10", "program": "dft", "energy_above_hull_meV_per_atom": 148, "magnetic_order": "antiferromagnetic"}, "notes_on_the_results": {"notes": ["A calculation of the band edges in HSE06 failed.", "The remaining notes are on the crystal's structure and ground state.", "The crystal's relaxation moved far from the starting structure.", "The lowest calculated mixture of competing phases rests on the fitted energy of Cr, with which that metal's compounds are usually off by 0.1 eV for each of its atoms, and seldom by over 0.3. Alloys and other metal-rich compounds of Cr are left out in r²SCAN+U+rVV10, and one of them might lower the mixture."]}, "run_times": {"this_property": ["The learned potential PET-OMat, first guess at the structure, which DFT may not use (26 atoms): 16 s on 4 vCPUs (AMD EPYC).", "The learned potential PET-OMat, screening and relaxations of candidate slabs, 5 runs: from 9 s (at most 96 atoms) to 10 min (at most 200 atoms, 5 faces) on 16 vCPUs (AMD EPYC), summing to 23 min.", "r²SCAN+U+rVV10 relaxation in a fixed cell, 10 runs (spin-polarised): from 50 s (26 atoms, 28 k-points, 6 steps) to 18 min (104 atoms, 4 k-points, cell with vacuum, 21 steps) on 16 vCPUs (AMD EPYC), summing to 61 min.", "r²SCAN+U+rVV10 single point, 13 runs (spin-polarised): from 17 s (26 atoms, 32 k-points) to 4.7 min (156 atoms, 4 k-points, cell with vacuum) on 16 vCPUs (AMD EPYC), summing to 23 min.", "r²SCAN+U+rVV10 single point with band energies, 4 runs (spin-polarised): from 12 s (26 atoms, 24 k-points, bands at 1 k-point) to 15 min (156 atoms, 4 k-points, bands at 14 k-points, cell with vacuum) on 16 vCPUs (AMD EPYC), summing to 28 min.", "HSE06 single point with band energies (26 atoms, 24 k-points, bands at 2 k-points, spin-polarised): 61 s on 32 vCPUs (AMD EPYC).", "HSE06 single point, unfinished (52 atoms, 6 k-points, spin-polarised, cell with vacuum): 20 h on 16 vCPUs (AMD EPYC).", "HSE06 single point (78 atoms, 4 k-points, spin-polarised, cell with vacuum): 87 min on 32 vCPUs (AMD EPYC).", "HSE06 single point, out of memory (104 atoms, 4 k-points, spin-polarised, cell with vacuum): 17 s on 16 vCPUs (AMD EPYC).", "Together these used 403 vCPU-hours.", "These runs were for 4 cuts of its faces together."]}}